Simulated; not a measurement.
{"material": "β-Al₀.₂₅In₀.₂₅Ga₁.₅O₃/β-Al₁.₂₅Ga₀.₇₅O₃ on β-Al₀.₂₅Ga₁.₇₅O₃(001)", "family": "junctions of β-Ga₂O₃'s alloys", "design": {"substrate": "beta-Al0.25Ga1.75O3", "face": "001", "first": "beta-Al0.25In0.25Ga1.5O3", "second": "beta-Al1.25Ga0.75O3"}, "junction": "β-Al₀.₂₅In₀.₂₅Ga₁.₅O₃/β-Al₁.₂₅Ga₀.₇₅O₃ on β-Al₀.₂₅Ga₁.₇₅O₃(001)", "structure": "β-gallia", "substrate": "β-Al₀.₂₅Ga₁.₇₅O₃", "face": "(001)", "method": {"program": "dft", "version": "0.2.0 for most permittivities and relaxations of superlattices", "settings": "PAW at 520 eV. Each layer is relaxed in r²SCAN as a strained bulk crystal. Its band edges are those of a dielectric-dependent hybrid, which is PBE0 with its share of exact exchange set once to the inverse of the layer's electronic permittivity in r²SCAN. r²SCAN adds the shifts from a finer k-mesh and from spin–orbit coupling. The potentials at the atoms of an r²SCAN superlattice line up the two layers, whose middles are held while the interfaces relax, and the barriers are the mean of its two interfaces'."}, "check_against_measurements": {"summary": "The barrier for electrons was compared with 10 measured junctions of β-(Al,Ga)₂O₃ on β-Ga₂O₃ (Bhuiyan et al., 2020, 2021 and 2023; Wakabayashi et al., 2018), each a valence offset from photoemission plus measured gaps, with up to 52% Al, which was rounded to eighths. Its mean error was 0.07 eV in a value and 0.12 eV in a change between two junctions, but nine of the ten come from one laboratory and are uncertain by 0.15 to 0.2 eV, and four are on (100), which isn't offered here since its calculated value depends by up to 0.2 eV on where the alloy's cell is cut. The barrier for holes, on which the type of alignment rests, failed its check, and the face's effect, alloys with In or more Al, other substrates and the gaps are unchecked.", "properties": {"barrier for electrons": {"bar": "met", "least_change_taken_as_resolved": "0.2 eV"}}, "failed": {"barrier for holes": "an error in a change of 0.133 eV, against a bar of 0.06 and 0.125 for predicting no change"}}, "warnings": "An alloy is one small ordered cell, the interfaces are undoped, and the atoms don't vibrate. Whether a layer could be grown, or would relax its strain, separate or take another structure, is untested.", "definitions": "The barrier for electrons is the second layer's conduction edge less the first's, and that for holes is the first's valence edge less the second's. Of the four methods, the last is the result, and the only one that the check against measurements speaks of. The substrate only sets the lattice in the plane. Strain is positive under tension, against a lattice that in an alloy is interpolated linearly between calculated ones.", "barriers_from_the_first_layer_into_the_second_eV": {"r²SCAN": {"electrons": 0.985, "holes": -0.051}, "HSE06": {"electrons": 0.95, "holes": -0.012}, "dielectric-dependent hybrid": {"electrons": 1.091, "holes": 0.235}, "that hybrid with spin–orbit coupling": {"electrons": 1.09, "holes": 0.234}}, "calculated_alignment": "straddling (type I)", "layers": [{"material": "β-Al₀.₂₅In₀.₂₅Ga₁.₅O₃", "is_an_ordered_model_of_an_alloy": true, "strains_along_the_cell_vectors_in_the_plane_percent": [-1.47, -1.53], "principal_strains_in_the_plane_percent": [-1.53, -1.47], "strain_along_the_growth_percent": 1.16, "mean_bonds_A": {"In–O": 2.13, "Al–O": 1.94, "Ga–O": 1.996, "Ga–O in tetrahedra": 1.841}, "electronic_permittivity_r2scan": 3.7, "share_of_exact_exchange": 0.271, "orbitals_of_the_edges_r2scan": {"valence": {"O 2p": 0.981, "Ga 4p": 0.007, "Ga 3d": 0.005}, "conduction": {"O 2s": 0.306, "O 2p": 0.038, "In 5s": 0.125, "Al 3s": 0.037, "Ga 4s": 0.476, "Ga 4p": 0.017}}, "gap_eV": {"r²SCAN": 3.031, "HSE06": 4.148, "dielectric-dependent hybrid": 5.081, "that hybrid with spin–orbit coupling": 5.082}, "structure_before_relaxing_A": {"symbols": ["O", "O", "O", "O", "O", "O", "O", "O", "O", "O", "O", "O", "In", "Al", "Ga", "Ga", "Ga", "Ga", "Ga", "Ga"], "cell": [[12.198, 0.0, 0.0], [0.0, 3.023, 0.0], [-1.360672, 0.0, 5.731911]], "positions": [[1.862996, 0.0, 0.63051], [7.961996, 1.5115, 0.63051], [5.700515, 0.0, 1.473101], [11.799515, 1.5115, 1.473101], [9.493132, 0.0, 2.504845], [3.394132, 1.5115, 2.504845], [1.344196, 0.0, 3.227066], [7.443196, 1.5115, 3.227066], [5.136813, 0.0, 4.25881], [-0.962187, 1.5115, 4.25881], [8.974332, 0.0, 5.101401], [2.875332, 1.5115, 5.101401], [7.623429, 0.0, 1.79982], [1.524429, 1.5115, 1.79982], [3.213899, 0.0, 3.932091], [9.312899, 1.5115, 3.932091], [10.821242, 0.0, 1.175042], [4.722242, 1.5115, 1.175042], [0.016086, 0.0, 4.55687], [6.115086, 1.5115, 4.55687]]}, "structure_after_relaxing_A": {"symbols": ["O", "O", "O", "O", "O", "O", "O", "O", "O", "O", "O", "O", "In", "Al", "Ga", "Ga", "Ga", "Ga", "Ga", "Ga"], "cell": [[12.198, 0.0, 0.0], [0.0, 3.023, 0.0], [-1.344246, 0.0, 5.746008]], "positions": [[1.870324, 0.0, 0.706304], [8.038221, 1.5115, 0.478925], [5.520774, -0.0, 1.356482], [11.900639, 1.5115, 1.500784], [9.64001, 0.0, 2.609525], [3.301405, 1.5115, 2.467499], [1.31818, -0.0, 3.177423], [7.494805, 1.5115, 3.362689], [5.079585, -0.0, 4.197912], [-0.857182, 1.5115, 4.35026], [9.10754, 0.0, 5.192792], [2.77897, 1.5115, 5.025622], [7.592673, -0.0, 1.826394], [1.500192, 1.5115, 1.834979], [3.178799, -0.0, 3.858184], [9.443622, 1.5115, 4.034524], [10.902875, 0.0, 1.232584], [4.526687, 1.5115, 1.068259], [0.130978, 0.0, 4.64341], [6.06844, 1.5115, 4.53553]]}}, {"material": "β-Al₁.₂₅Ga₀.₇₅O₃", "is_an_ordered_model_of_an_alloy": true, "strains_along_the_cell_vectors_in_the_plane_percent": [1.86, 2.2], "principal_strains_in_the_plane_percent": [1.86, 2.2], "strain_along_the_growth_percent": -1.1, "mean_bonds_A": {"Al–O": 1.952, "Al–O in tetrahedra": 1.796, "Ga–O in tetrahedra": 1.849}, "electronic_permittivity_r2scan": 3.27, "share_of_exact_exchange": 0.306, "orbitals_of_the_edges_r2scan": {"valence": {"O 2p": 0.98, "Al 3p": 0.006, "Ga 4p": 0.007}, "conduction": {"O 2s": 0.305, "O 2p": 0.062, "Al 3s": 0.247, "Ga 4s": 0.377}}, "gap_eV": {"r²SCAN": 3.965, "HSE06": 5.086, "dielectric-dependent hybrid": 6.406, "that hybrid with spin–orbit coupling": 6.407}, "structure_before_relaxing_A": {"symbols": ["O", "O", "O", "O", "O", "O", "O", "O", "O", "O", "O", "O", "Al", "Al", "Al", "Al", "Al", "Ga", "Ga", "Ga"], "cell": [[12.198, 0.0, 0.0], [0.0, 3.023, 0.0], [-1.356136, 0.0, 5.455792]], "positions": [[1.863495, 0.0, 0.600137], [7.962495, 1.5115, 0.600137], [5.701681, 0.0, 1.402139], [11.800681, 1.5115, 1.402139], [9.495115, 0.0, 2.384181], [3.396115, 1.5115, 2.384181], [1.34675, 0.0, 3.071611], [7.44575, 1.5115, 3.071611], [5.140183, 0.0, 4.053654], [-0.958817, 1.5115, 4.053654], [8.978369, 0.0, 4.855655], [2.879369, 1.5115, 4.855655], [7.624853, 0.0, 1.713119], [1.525853, 1.5115, 1.713119], [3.217011, 0.0, 3.742673], [9.316011, 1.5115, 3.742673], [10.822172, 0.0, 1.118437], [4.723172, 1.5115, 1.118437], [0.019692, 0.0, 4.337355], [6.118692, 1.5115, 4.337355]]}, "structure_after_relaxing_A": {"symbols": ["O", "O", "O", "O", "O", "O", "O", "O", "O", "O", "O", "O", "Al", "Al", "Al", "Al", "Al", "Ga", "Ga", "Ga"], "cell": [[12.198, 0.0, 0.0], [0.0, 3.023, 0.0], [-1.424619, 0.0, 5.461456]], "positions": [[1.760746, 0.0, 0.641743], [7.90791, 1.5115, 0.625101], [5.767199, 0.0, 1.435273], [11.769643, 1.5115, 1.413314], [9.472149, 0.0, 2.343993], [3.313379, 1.5115, 2.370609], [1.329025, 0.0, 3.079949], [7.474878, 1.5115, 3.093376], [5.020346, 0.0, 4.022249], [-1.068435, 1.5115, 4.027453], [9.02043, 0.0, 4.876323], [2.867001, 1.5115, 4.829412], [7.634719, 0.0, 1.724742], [1.457033, 1.5115, 1.728372], [3.165473, 0.0, 3.724419], [9.287171, 1.5115, 3.753422], [10.83909, 0.0, 1.141029], [4.740585, 1.5115, 1.143721], [-0.067182, 0.0, 4.326753], [6.042652, 1.5115, 4.313305]]}}], "superlattice": {"thicknesses_A": {"β-Al₀.₂₅In₀.₂₅Ga₁.₅O₃": 14.4, "β-Al₁.₂₅Ga₀.₇₅O₃": 13.7}, "atoms_held": [1, 4, 7, 10, 13, 16, 19, 21, 23, 25, 26, 28, 31, 34, 37, 39, 41, 44, 46, 48, 51, 53, 54, 56, 58, 60, 63, 66, 69, 72, 75, 78, 80, 82, 85, 88, 91, 93, 95, 98], "structure_before_relaxing_A": {"symbols": ["O", "O", "O", "O", "O", "O", "O", "O", "O", "O", "O", "O", "O", "O", "O", "O", "O", "O", "O", "O", "O", "O", "O", "O", "O", "O", "O", "O", "O", "O", "In", "In", "In", "Al", "Al", "Al", "Ga", "Ga", "Ga", "Ga", "Ga", "Ga", "Ga", "Ga", "Ga", "Ga", "Ga", "Ga", "Ga", "Ga", "O", "O", "O", "O", "O", "O", "O", "O", "O", "O", "O", "O", "O", "O", "O", "O", "O", "O", "O", "O", "O", "O", "O", "O", "O", "O", "O", "O", "O", "O", "Al", "Al", "Al", "Al", "Al", "Al", "Al", "Al", "Al", "Al", "Al", "Al", "Ga", "Ga", "Ga", "Ga", "Ga", "Ga", "Ga", "Ga"], "cell": [[12.198, 0.0, 0.0], [0.0, 3.023, 0.0], [5.275838, 0.0, 28.01866]], "positions": [[1.870324, 0.0, 0.706304], [12.724078, 0.0, 6.452312], [11.379832, 0.0, 12.19832], [8.038221, 1.5115, 0.478925], [6.693975, 1.5115, 6.224933], [5.349729, 1.5115, 11.970941], [5.520774, 0.0, 1.356482], [4.176528, 0.0, 7.10249], [2.832282, 0.0, 12.848498], [11.900639, 1.5115, 1.500784], [10.556393, 1.5115, 7.246792], [9.212147, 1.5115, 12.9928], [9.64001, 0.0, 2.609525], [8.295764, 0.0, 8.355533], [6.951518, 0.0, 14.101541], [3.301405, 1.5115, 2.467499], [1.957159, 1.5115, 8.213507], [12.810913, 1.5115, 13.959515], [1.31818, 0.0, 3.177423], [12.171934, 0.0, 8.923431], [7.494805, 1.5115, 3.362689], [6.150559, 1.5115, 9.108697], [5.079585, 0.0, 4.197912], [3.735339, 0.0, 9.94392], [11.340818, 1.5115, 4.35026], [9.996572, 1.5115, 10.096268], [9.10754, 0.0, 5.192792], [7.763294, 0.0, 10.9388], [2.77897, 1.5115, 5.025622], [13.632724, 1.5115, 10.77163], [7.592673, 0.0, 1.826394], [6.248427, 0.0, 7.572402], [4.904181, 0.0, 13.31841], [1.500192, 1.5115, 1.834979], [12.353946, 1.5115, 7.580987], [11.0097, 1.5115, 13.326995], [3.178799, 0.0, 3.858184], [1.834553, 0.0, 9.604192], [9.443622, 1.5115, 4.034524], [8.099376, 1.5115, 9.780532], [10.902875, 0.0, 1.232584], [9.558629, 0.0, 6.978592], [8.214383, 0.0, 12.7246], [4.526687, 1.5115, 1.068259], [3.182441, 1.5115, 6.814267], [14.036195, 1.5115, 12.560275], [12.328978, 0.0, 4.64341], [10.984732, 0.0, 10.389418], [6.06844, 1.5115, 4.53553], [4.724194, 1.5115, 10.281538], [9.885821, 0.0, 17.737491], [8.461202, 0.0, 23.198947], [3.834985, 1.5115, 17.720849], [14.608366, 1.5115, 23.182305], [13.892274, 0.0, 18.531021], [12.467655, 0.0, 23.992477], [7.696718, 1.5115, 18.509062], [6.272099, 1.5115, 23.970518], [5.399224, 0.0, 19.439741], [16.172605, 0.0, 24.901197], [11.438454, 1.5115, 19.466357], [10.013835, 1.5115, 24.927813], [10.878719, 0.0, 14.714241], [9.4541, 0.0, 20.175697], [8.029481, 0.0, 25.637153], [4.826572, 1.5115, 14.727668], [15.599953, 1.5115, 20.189124], [14.175334, 1.5115, 25.65058], [14.57004, 0.0, 15.656541], [13.145421, 0.0, 21.117997], [11.720802, 0.0, 26.579453], [8.481259, 1.5115, 15.661745], [7.05664, 1.5115, 21.123201], [5.632021, 1.5115, 26.584657], [6.372124, 0.0, 16.510615], [4.947505, 0.0, 21.972071], [15.720886, 0.0, 27.433527], [12.416695, 1.5115, 16.463704], [10.992076, 1.5115, 21.92516], [9.567457, 1.5115, 27.386616], [3.561794, 0.0, 18.82049], [14.335175, 0.0, 24.281946], [9.582108, 1.5115, 18.82412], [8.157489, 1.5115, 24.285576], [12.715167, 0.0, 15.358711], [11.290548, 0.0, 20.820167], [9.865929, 0.0, 26.281623], [6.638865, 1.5115, 15.387714], [5.214246, 1.5115, 20.84917], [15.987627, 1.5115, 26.310626], [6.766165, 0.0, 18.236777], [5.341546, 0.0, 23.698233], [12.86566, 1.5115, 18.239469], [11.441041, 1.5115, 23.700925], [9.482512, 0.0, 15.961045], [8.057893, 0.0, 21.422501], [6.633274, 0.0, 26.883957], [3.394346, 1.5115, 15.947597], [14.167727, 1.5115, 21.409053], [12.743108, 1.5115, 26.870509]]}, "structure_after_relaxing_A": {"symbols": ["O", "O", "O", "O", "O", "O", "O", "O", "O", "O", "O", "O", "O", "O", "O", "O", "O", "O", "O", "O", "O", "O", "O", "O", "O", "O", "O", "O", "O", "O", "In", "In", "In", "Al", "Al", "Al", "Ga", "Ga", "Ga", "Ga", "Ga", "Ga", "Ga", "Ga", "Ga", "Ga", "Ga", "Ga", "Ga", "Ga", "O", "O", "O", "O", "O", "O", "O", "O", "O", "O", "O", "O", "O", "O", "O", "O", "O", "O", "O", "O", "O", "O", "O", "O", "O", "O", "O", "O", "O", "O", "Al", "Al", "Al", "Al", "Al", "Al", "Al", "Al", "Al", "Al", "Al", "Al", "Ga", "Ga", "Ga", "Ga", "Ga", "Ga", "Ga", "Ga"], "cell": [[12.198, 0.0, 0.0], [0.0, 3.023, 0.0], [5.275838, 0.0, 28.01866]], "positions": [[1.839103, -0.0, 0.723242], [12.724078, 0.0, 6.452312], [11.398016, 0.0, 12.188773], [8.094181, 1.5115, 0.481465], [6.693975, 1.5115, 6.224933], [5.341357, 1.5115, 11.960007], [5.536346, -0.0, 1.44053], [4.176528, 0.0, 7.10249], [2.815237, 0.0, 12.819948], [11.881123, 1.5115, 1.49496], [10.556393, 1.5115, 7.246792], [9.224162, 1.5115, 12.98169], [9.648246, 0.0, 2.610245], [8.295764, 0.0, 8.355533], [6.912782, 0.0, 14.069254], [3.290202, 1.5115, 2.474952], [1.957159, 1.5115, 8.213507], [12.811413, 1.5115, 13.9803], [1.312173, -0.0, 3.18274], [12.171934, 0.0, 8.923431], [7.499605, 1.5115, 3.366765], [6.150559, 1.5115, 9.108697], [5.072427, -0.0, 4.222301], [3.735339, 0.0, 9.94392], [11.341358, 1.5115, 4.356638], [9.996572, 1.5115, 10.096268], [9.10754, 0.0, 5.192792], [7.762436, 0.0, 10.935824], [2.77897, 1.5115, 5.025622], [13.621765, 1.5115, 10.766956], [7.612088, 0.0, 1.822975], [6.248427, 0.0, 7.572402], [4.873343, 0.0, 13.292895], [1.48009, 1.5115, 1.852594], [12.353946, 1.5115, 7.580987], [11.03065, 1.5115, 13.30701], [3.178565, -0.0, 3.862465], [1.834553, 0.0, 9.604192], [9.444905, 1.5115, 4.032671], [8.099376, 1.5115, 9.780532], [10.881843, 0.0, 1.203013], [9.558629, 0.0, 6.978592], [8.20304, 0.0, 12.718784], [4.557054, 1.5115, 1.115991], [3.182441, 1.5115, 6.814267], [14.012749, 1.5115, 12.556597], [12.328978, 0.0, 4.64341], [10.985593, 0.0, 10.379458], [6.06844, 1.5115, 4.53553], [4.721484, 1.5115, 10.270036], [9.899096, 0.0, 17.737642], [8.461202, 0.0, 23.198947], [3.815032, 1.5115, 17.728719], [14.608366, 1.5115, 23.182305], [13.892274, 0.0, 18.531021], [12.468363, -0.0, 24.002406], [7.696718, 1.5115, 18.509062], [6.264839, 1.5115, 23.967017], [5.399224, 0.0, 19.439741], [16.187894, 0.0, 24.908528], [11.438454, 1.5115, 19.466357], [10.008532, 1.5115, 24.917937], [10.877949, 0.0, 14.67141], [9.4541, 0.0, 20.175697], [8.01007, -0.0, 25.629935], [4.813507, 1.5115, 14.852636], [15.599953, 1.5115, 20.189124], [14.191052, 1.5115, 25.625251], [14.552447, 0.0, 15.591101], [13.145421, 0.0, 21.117997], [11.69139, -0.0, 26.587602], [8.524837, 1.5115, 15.668328], [7.05664, 1.5115, 21.123201], [5.66945, 1.5115, 26.632775], [6.402233, -0.0, 16.53929], [4.947505, 0.0, 21.972071], [15.750483, 0.0, 27.419134], [12.423808, 1.5115, 16.44613], [10.992076, 1.5115, 21.92516], [9.497587, 1.5115, 27.345645], [3.561794, 0.0, 18.82049], [14.348289, 0.0, 24.283953], [9.582108, 1.5115, 18.82412], [8.139019, 1.5115, 24.289585], [12.692112, 0.0, 15.322394], [11.290548, 0.0, 20.820167], [9.838528, 0.0, 26.258838], [6.68769, 1.5115, 15.435488], [5.214246, 1.5115, 20.84917], [16.019512, 1.5115, 26.320188], [6.775661, -0.0, 18.25635], [5.341546, 0.0, 23.698233], [12.857928, 1.5115, 18.233542], [11.441041, 1.5115, 23.700925], [9.515777, 0.0, 15.951027], [8.057893, 0.0, 21.422501], [6.670488, -0.0, 26.960919], [3.331059, 1.5115, 15.980055], [14.167727, 1.5115, 21.409053], [12.736862, 1.5115, 26.803483]]}}, "run_times": ["r²SCAN relaxation of a strained layer in the DFT code, 2 runs (20 atoms): 33 to 53 s each on 16 vCPUs (AMD EPYC).", "r²SCAN bands and permittivity of a strained layer in the DFT code, 2 runs (20 atoms): 58 to 95 s each on 16 vCPUs (AMD EPYC).", "r²SCAN, HSE06, dielectric-dependent hybrid and spin–orbit levels of a strained layer in the DFT code, 2 runs (20 atoms): 90 to 91 s each on 16 vCPUs (AMD EPYC).", "r²SCAN relaxation of the superlattice (100 atoms): 81 s on 16 vCPUs (AMD EPYC)."]}